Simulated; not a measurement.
{"formula": "InN", "space_group": "P6_3mc", "property": "a dopant's or impurity's charge states, levels and formation energy", "of": {"defect": "Re on In's site"}, "series": ["Guests on In's site in InN (P6_3mc)", "Re on In's site in different crystals"], "results": {"r²SCAN": {"method": {"name": "r²SCAN supercell at one k-point, searched from several starting structures in PBEsol, corrected for its size, and set against HSE06's band edges, with the energies of the states that are stable or nearly so from a larger supercell of 140 atoms at four k-points", "program": "VASP 6.6.1 for the supercells and the alignment of the band edges, and our DFT code for the host's permittivities, gap in HSE06 and competing phases, with our own scripts for the search, the relaxations and the size correction", "known_error": "As it's run here, against 33 measured levels of 4d and 5d metals on a site (21 in Si or Ge), this method was 0.18 eV off on average, or 14% of the gap (35% at worst), and mostly too high, where guessing mid-gap is 26% off. Any that it didn't find in the gap (5) count as at its edge. That passed our mark. For impurities of all sorts it missed our pass mark in Ge, since it lacked over a fifth of the levels and it often mistook the change from one guest to another: 29 levels were 24% of the gap off on average, and mostly too high. The tests of the method as it's run here weren't blind: the calculation, and our rules for which values count, were refined after results on those cases had been seen, though nothing was fitted to them. Formation energies were checked only for 8 interstitial 3d metals in Si, and were 0.43 eV (16%) from measured ones on average, and mostly too low.", "formation_energies": "They are VASP's, all lowered by 0.41 eV, which is our DFT code's difference from it on single points at a charge of +4, each with its own elements. That is because VASP's PAW files here are lighter. The codes' difference can change with the guest's valence and bonds, so at another charge most of that shift may not apply."}, "values": {"host_band_gap_in_HSE06_eV": 0.68, "stable_charges": [4, 3, 2, 1, 0], "further_charges_may_be_stable": true, "transition_levels": [{"charges": "+4/+3", "rests_on": "a hydrogen-like model with r²SCAN's band mass", "above_valence_band_eV": 0.59, "below_conduction_band_eV": 0.09, "kind": "shallow donor"}, {"charges": "+3/+2", "rests_on": "a hydrogen-like model with r²SCAN's band mass", "above_valence_band_eV": 0.63, "below_conduction_band_eV": 0.05, "kind": "shallow donor"}, {"charges": "+2/+1", "rests_on": "a hydrogen-like model with r²SCAN's band mass", "above_valence_band_eV": 0.66, "below_conduction_band_eV": 0.02, "kind": "shallow donor"}, {"charges": "+1/0", "rests_on": "a hydrogen-like model with r²SCAN's band mass", "above_valence_band_eV": 0.67, "below_conduction_band_eV": 0.01, "kind": "shallow donor"}], "formation_energy_with_fermi_level_at_valence_band_top_eV": {"+4": -3.14, "+3": -2.55, "+2": -1.92, "+1": -1.26, "0": -0.59}, "formation_energy_with_fermi_level_in_mid_gap_eV": -1.78, "growth_for_these_energies": {"chemical_potentials_from_elements_at_0_K_eV": {"Re": -0.12, "In": 0.0}, "in_equilibrium_with": ["elemental In", "solid InRe₃N₆ (structure from our own calculations)"]}}, "bader_charges": {"method": "Bader's partition of r²SCAN's density in our DFT code, on VASP's structures and spins, in units of e. They are usually much smaller than formal charges.", "by_the_cell's_charge": {"+4": {"guest": 2.33, "atom_that_it_replaces": 1.55, "nearest_neighbours": [{"element": "N", "count": 4, "mean_charge": -1.35, "in_the_perfect_crystal": -1.55}]}}}, "second_code": {"method": "Our DFT code repeated the stable states in r²SCAN as single points on VASP's structures and spins, with its own PAW files and its own energies of the elements. It then searched each for a lower electronic state, with the spin free and the atoms held. The structures, the band edges, any change in a larger supercell and any hydrogen-like estimate are taken from the first calculation, so those aren't checked.", "formation_energy_from_the_elements_in_mid_gap": {"dft_eV": -1.9, "difference_as_percent": -27.8}, "search_by_charge": {"+4": "It found no state more than 0.05 eV lower."}}}, "HSE06": {"method": {"name": "HSE06 supercell at one k-point, with the atoms relaxed from where r²SCAN left them after a search in PBEsol, and corrected for its size, with r²SCAN's changes of energy in a larger supercell of 140 atoms at four k-points", "program": "Our DFT code, after the semilocal runs in VASP 6.6.1, with our own scripts for the search, the relaxations and the size correction", "known_error": "As it's run here, against 33 measured levels of 4d and 5d metals on a site (21 in Si or Ge), this method was 0.12 eV off on average, or 10% of the gap (32% at worst), and mostly too high, where guessing mid-gap is 26% off. Any that it didn't find in the gap (6) count as at its edge. That passed our mark. For impurities of all sorts it missed our pass mark in Ge, since it lacked over a fifth of the levels and it often mistook the change from one guest to another: 30 levels were 24% of the gap off on average, and mostly too high. The tests of the method as it's run here weren't blind: the calculation, and our rules for which values count, were refined after results on those cases had been seen, though nothing was fitted to them."}, "values": {"host_band_gap_eV": 0.68, "stable_charges": [4, 3, 2, 1, 0], "further_charges_may_be_stable": true, "transition_levels": [{"charges": "+4/+3", "rests_on": "a hydrogen-like model with r²SCAN's band mass", "above_valence_band_eV": 0.59, "below_conduction_band_eV": 0.09, "kind": "shallow donor"}, {"charges": "+3/+2", "rests_on": "a hydrogen-like model with r²SCAN's band mass", "above_valence_band_eV": 0.63, "below_conduction_band_eV": 0.05, "kind": "shallow donor"}, {"charges": "+2/+1", "rests_on": "a hydrogen-like model with r²SCAN's band mass", "above_valence_band_eV": 0.66, "below_conduction_band_eV": 0.02, "kind": "shallow donor"}, {"charges": "+1/0", "rests_on": "a hydrogen-like model with r²SCAN's band mass", "above_valence_band_eV": 0.68, "below_conduction_band_eV": 0.0, "kind": "shallow donor"}]}}, "DD-RSH-CAM": {"method": {"name": "DD-RSH-CAM supercell at one k-point, with the atoms relaxed from where r²SCAN left them after a search in PBEsol, and corrected for its size, with r²SCAN's changes of energy in a larger supercell of 140 atoms at four k-points", "program": "Our DFT code, after the semilocal runs in VASP 6.6.1, with our own scripts for the search, the relaxations and the size correction", "known_error": "As it's run here, against 31 measured levels of 4d and 5d metals on a site (21 in Si or Ge), this method was 0.17 eV off on average, or 13% of the gap (32% at worst), and mostly too high, where guessing mid-gap is 25% off. Any that it didn't find in the gap (6) count as at its edge. That passed our mark. It gave no value for 2 more. For impurities of all sorts it missed our pass mark in Ge, since it lacked over a fifth of the levels and it often mistook the change from one guest to another: 30 levels were 23% of the gap off on average, and mostly too high. The tests of the method as it's run here weren't blind: the calculation, and our rules for which values count, were refined after results on those cases had been seen, though nothing was fitted to them."}, "values": {"host_band_gap_eV": 0.68, "stable_charges": [4, 3, 2, 1, 0], "further_charges_may_be_stable": true, "transition_levels": [{"charges": "+4/+3", "rests_on": "a hydrogen-like model with r²SCAN's band mass", "above_valence_band_eV": 0.6, "below_conduction_band_eV": 0.09, "kind": "shallow donor"}, {"charges": "+3/+2", "rests_on": "a hydrogen-like model with r²SCAN's band mass", "above_valence_band_eV": 0.63, "below_conduction_band_eV": 0.05, "kind": "shallow donor"}, {"charges": "+2/+1", "rests_on": "a hydrogen-like model with r²SCAN's band mass", "above_valence_band_eV": 0.66, "below_conduction_band_eV": 0.02, "kind": "shallow donor"}, {"charges": "+1/0", "rests_on": "a hydrogen-like model with r²SCAN's band mass", "above_valence_band_eV": 0.68, "below_conduction_band_eV": 0.0, "kind": "shallow donor"}]}}}, "formation_energy_from_the_elements_in_mid_gap": {"about": "The guest comes from its element at 0 K, and any atom that it replaces returns to its own, so no compound limits their chemical potentials. The Fermi level is in the middle of HSE06's gap, and each method has its own lowest charge there. The elements have r²SCAN's structures and magnetic orders in each method, but for weak moments and moves worth under 0.05 eV, and any change that r²SCAN found in a larger supercell is added in each. Unless it's noted otherwise, the r²SCAN and rev-vdW-DF2 values are VASP's, shifted by our DFT code's difference from it on single points in r²SCAN. The HSE06 value comes from the same code and supercells as its levels, with no dispersion forces. The rev-vdW-DF2 value comes from single points in VASP on r²SCAN's structures and spins, at each charge within 0.5 eV of the lowest in r²SCAN. HSE06's and rev-vdW-DF2's formation energies haven't been checked against measurements. HSE06's value rests on elemental Re, and a hybrid is poorly suited to a metal with partly filled d bands. The shift of VASP's values is 0.41 eV downwards.", "r²SCAN": {"program": "VASP, shifted towards our DFT code", "charge": 4, "energy_eV": -1.9}, "HSE06": {"program": "our DFT code", "charge": 4, "energy_eV": -1.59, "by_charge_with_fermi_level_at_valence_band_top_eV": {"+4": -2.95}}, "rev-vdW-DF2": {"program": "VASP, shifted towards our DFT code", "charge": 4, "energy_eV": -1.89}, "agreement": {"on_the_sign": "they agree", "spread_eV": 0.31, "spread_as_percent_of_the_mean_size": 17}}, "explaining_quantities": {"about": "These are for the first supercell, and the charges that came out stable, except those whose energy is only an estimate. Each functional relaxes from the last one's structure, and stops once it's predicted to gain under 8 meV more (16 in r²SCAN, after its first step), so distances may be a few hundredths of an Å off its own minimum, or still the last one's. One k-point can split bonds that should be equal, by as much as 6% for a soft centre in a narrow gap, and so a splitting of that size doesn't show a real distortion. A guest's move off its site may be false too. Orbitals are Kohn–Sham ones at the supercell's one k-point, which misses the band edges, and count from that functional's own valence-band top with no correction for the cell's charge, so they aren't transition levels. The nearest atoms needn't all be bonded.", "host_band_edges_on_r²SCAN's_structure_with_the_mean_potentials_aligned": {"r²SCAN": {"valence_band_top_eV": 0.0, "conduction_band_bottom_eV": 0.08}, "HSE06": {"valence_band_top_eV": -0.49, "conduction_band_bottom_eV": 0.19}}, "host_static_permittivity_in_HSE06_principal_values": [12.0, 12.0, 13.5], "r²SCAN": {"moments_and_shares": "within VASP's atomic spheres", "nearest_atoms_of_the_replaced_atom_Å": {"N": [2.16, 2.16, 2.16, 2.17]}, "by_charge": {"+4": {"nearest_atoms_Å": {"N": [1.84, 1.85, 1.85, 1.86]}, "guest_off_its_site_Å": 0.01, "largest_move_of_a_host_atom_Å": 0.33, "the_cell's_moment_μB": 0, "highest_filled_orbital": {"eV": -0.24, "percent_on_the_guest": 0}, "lowest_empty_orbital": {"eV": 1.01, "percent_on_the_guest": 26}}}}, "HSE06": {"moments_and_shares": "Hirshfeld's and Voronoi's, in our DFT code", "nearest_atoms_of_the_replaced_atom_Å": {"N": [2.16, 2.16, 2.16, 2.17]}, "by_charge": {"+4": {"nearest_atoms_Å": {"N": [1.81, 1.82, 1.82, 1.83]}, "guest_off_its_site_Å": 0.01, "largest_move_of_a_host_atom_Å": 0.36, "the_cell's_moment_μB": 0, "highest_filled_orbital": {"eV": -0.29, "percent_on_the_guest": 0}, "lowest_empty_orbital": {"eV": 1.68, "percent_on_the_guest": 6}}}}, "DD-RSH-CAM": {"moments_and_shares": "Hirshfeld's and Voronoi's, in our DFT code", "nearest_atoms_of_the_replaced_atom_Å": {"N": [2.16, 2.16, 2.16, 2.17]}, "by_charge": {"+4": {"nearest_atoms_Å": {"N": [1.81, 1.82, 1.83, 1.84]}, "guest_off_its_site_Å": 0.01, "largest_move_of_a_host_atom_Å": 0.35, "the_cell's_moment_μB": 0, "highest_filled_orbital": {"eV": -0.31, "percent_on_the_guest": 0}, "lowest_empty_orbital": {"eV": 1.86, "percent_on_the_guest": 4}}}}}, "structure": {"host": {"relaxed_in": "r²SCAN", "relaxed_by": "our DFT code", "cell": {"a": 3.547, "c": 5.722}, "sites": [["In", "2b", "1/3", "2/3", 0], ["N", "2b", "1/3", "2/3", 0.3794]], "starting_structure": "a measured one from the Crystallography Open Database"}, "defect_in_r²SCAN": {"supercell_vectors_Å": [[10.642, 0.0, 0.0], [5.321, 9.217, 0.0], [0.0, 0.0, 11.444]], "the_16_nearest_atoms_from_the_guest_by_charge_Å": {"+4": [["N", 0.0, -0.01, 1.84], ["N", 0.01, 1.75, -0.6], ["N", 1.53, -0.87, -0.59], ["N", -1.53, -0.88, -0.59], ["N", 0.0, -0.01, -3.57], ["In", 0.0, 2.15, 2.88], ["In", 1.86, -1.08, 2.88], ["In", -1.77, -1.03, -2.96], ["In", 0.0, 2.03, -2.97], ["In", -1.87, -1.08, 2.88], ["In", 1.77, -1.03, -2.97], ["In", -3.6, 0.05, 0.02], ["In", -1.75, -3.15, 0.02], ["In", 1.86, 3.1, 0.02], ["In", 3.62, 0.06, 0.02], ["In", -1.86, 3.11, 0.02]]}}}, "notes": {"on all the methods": ["Charges from +4 to +2 were calculated, in a supercell of 72 atoms whose images lie 10.6 Å apart. There, at one mean-value k-point, away from Γ, VASP relaxed 23 defect structures with PBEsol, and then, with r²SCAN, the best at each charge that the defect held. A relaxation stops, often at its first step in the second functional, once it is predicted to gain under 4 meV more in the first or 8 meV in the second (16 after its first step), and that gain is counted. One that runs out of steps may have up to 50 meV left. The size correction (after Kumagai and Oba) uses a static permittivity of 12.0 to 13.5 by axis, from our DFT code's perturbation theory with HSE06. That permittivity may not be converged. Of the structures in PBEsol, 12 began from random distortions, at charges of +4, +3 and +2. Where PBEsol left other forms near the best there, the lowest few were relaxed in r²SCAN too. That stage found no clearly lower state that is counted.", "With so narrow a gap in r²SCAN the bands are far from parabolic, so the band mass is rough, and so is a shallow level's depth.", "Only the nearest neighbours are listed, so longer bonds may be left out.", "Every value leaves out spin–orbit coupling. It is strong in the 5d shell of Re, so any level or spin that involves that shell is less sure.", "The host was relaxed with its symmetry kept. On a coarser k-mesh that both codes took, VASP's gap with the supercell's PAW files differs from our DFT code's in HSE06 by −0.010 eV (−1.4%), and in DD-RSH-CAM by +0.002 eV (+0.3%).", "DD-RSH-CAM's share of exact exchange comes from the electronic permittivity in HSE06, since r²SCAN nearly closes the gap, and wasn't made self-consistent. Fitted to the screening in the random-phase approximation on r²SCAN's bands, its inverse range is 1.35 Å⁻¹.", "The search can still miss a lower structure. In 91 settled defects of a random sample, twelve further random starting structures at each charge that they held lowered the least energy at some Fermi level by over 0.1 eV in 11, in r²SCAN's first supercell. The median of those falls was 0.4 eV (17% of the gap), and the largest 1.9 eV. Counting unstable charges too, 27 of 424 states fell by over 0.1 eV. This record's values include no such further random structures.", "To scale any error here, 0.1 eV is 15% of this crystal's gap in HSE06. The tests and other runs of ours that the methods' notes cite mostly used earlier builds of the programs."], "on r²SCAN": ["Its formation energy is below zero at every Fermi level, so either the crystal takes up this defect in bulk, or a competing phase that would limit it isn't listed.", "Aligned by the mean electrostatic potential, HSE06's valence-band top lies 0.49 eV below r²SCAN's, and its conduction-band bottom 0.11 eV above r²SCAN's, whose gap is 0.08 eV with the supercell's settings. Unless it is said below, a deep level stays put while those edges move, so its depth changes by that edge's shift.", "With r²SCAN, VASP also relaxed the states that are stable or nearly so in a larger supercell, of 140 atoms whose images lie 13.6 Å apart, and corrected them likewise. That changed their energies by −0.19 eV at +4, −0.06 eV at +3 and +0.01 eV at +3 with the electron trapped. In that cell they and the perfect crystal were last relaxed with four k-points in place of one, which by itself changed their energies by up to 0.04 eV, except that a state with a trapped or a widely spread carrier kept one, and takes that change from a state without it. The results include those changes, while the structures are the first cell's. Any other charge takes the change of the nearest one that was repeated without a trapped carrier. Counting from the valence-band top, the first cell alone gave (+4/+3) at 0.42 eV; (+3/+2) not settled; (+2/+1) not settled; (+1/0) not settled. A still larger cell might move the formation energy by up to as much again, either way.", "The level (+4/+3) is shallow: no deeper state of its electron was found by a search that began in PBEsol, and a hydrogen-like model with a calculated band mass of 0.062 free-electron masses binds it by roughly 0.086 eV. The level (+3/+2) is shallow: no deeper state of its electron was found by a search that began in PBEsol, and a hydrogen-like model with a calculated band mass of 0.062 free-electron masses binds it by roughly 0.048 eV. The level (+2/+1) is shallow: no supercell had that charge, and a hydrogen-like model with a calculated band mass of 0.062 free-electron masses binds it by roughly 0.021 eV. The level (+1/0) is shallow: no supercell had that charge, and a hydrogen-like model with a calculated band mass of 0.062 free-electron masses binds it by under 0.01 eV.", "At a charge of +4, it has 4 N at 1.85 Å, where In had 4 N at 2.16 Å.", "By these energies the crystal can't form from N₂ at 1000 K and 1 bar (−1.03 eV for N), so the growth that needs the least of that gas is taken, whether or not it is the best.", "Where Re has a partly filled d or f shell, its levels are less sure, since r²SCAN misplaces such a shell. No run was made at a charge of +1 and 0, so a deeper state there isn't ruled out. No run was made at a negative charge, since the search stops where PBEsol shows no level of the defect's own for more electrons, so such a state isn't ruled out.", "The size correction reaches 1.8 eV in the first supercell, so the energy at a charge of +4 is less sure.", "The chemical potentials rest on energies at 0 K in r²SCAN, by our DFT code, of the elements, the host and any competing phases, each relaxed within its symmetry and searched for lower magnetic states in small cells. Those phases were picked from lists of known and predicted crystals by earlier calculations and learned potentials' estimates, so one may have been missed. Unmeasured cells that seem to be only the host with a little of the guest weren't counted.", "The potentials depend on a compound of which our lists have no measured structure. If it isn't really so stable, the defect would usually cost less."], "on HSE06": ["Our DFT code then relaxed the perfect cell and four of the defect's structures in HSE06, on the same lattice. The perfect cell's atoms hardly moved. The valence-band top and the gap of 0.68 eV are HSE06's by our DFT code for the crystal's own cell, whose atoms were relaxed likewise, but on a k-mesh and with its symmetry kept. That hardly changed the gap.", "At each structure's end our DFT code searched for a lower electronic state, with the net spin free. The atoms were held in that search, so it can miss a state that is lower only once they have moved. For the states that count it found none more than 0.03 eV lower.", "With r²SCAN, VASP also relaxed the states that are stable or nearly so in a larger supercell, of 140 atoms whose images lie 13.6 Å apart, and corrected them likewise. That changed their energies by −0.19 eV at +4 and −0.06 eV at +3. In that cell they and the perfect crystal were last relaxed with four k-points in place of one, which by itself changed their energies by up to 0.04 eV, except that a state with a trapped or a widely spread carrier kept one, and takes that change from a state without it. HSE06 wasn't run in that cell, and its energies at those charges are given the same changes. Any other charge takes the change of the nearest one that was repeated without a trapped carrier. Where its own electron is spread and not trapped, that state takes the change of the one without it.", "As the Fermi level rises through the gap, the defect's charge goes from +4 to +3, then +2, then +1, then 0. (+4/+3) is shallow: no deeper state of its electron was found, and a hydrogen-like model with a calculated band mass of 0.062 free-electron masses binds it by roughly 0.086 eV. (+3/+2) is shallow: no deeper state of its electron was found, and a hydrogen-like model with a calculated band mass of 0.062 free-electron masses binds it by roughly 0.048 eV. (+2/+1) is shallow: no supercell had that charge, and a hydrogen-like model with a calculated band mass of 0.062 free-electron masses binds it by roughly 0.021 eV. (+1/0) is shallow: no supercell had that charge, and a hydrogen-like model with a calculated band mass of 0.062 free-electron masses binds it by under 0.01 eV. No negative state was found to be stable in the gap.", "Counting from the valence-band top, the study from r²SCAN's energies, in the same gap, has (+4/+3) shallow, about 0.086 eV from the conduction-band bottom by a hydrogen-like model; (+3/+2) shallow, about 0.048 eV from the conduction-band bottom by a hydrogen-like model; (+2/+1) shallow, about 0.021 eV from the conduction-band bottom by a hydrogen-like model; (+1/0) shallow, under 0.01 eV from the conduction-band bottom by a hydrogen-like model.", "At a charge of +4, it has 4 N at 1.82 Å, where In had 4 N at 2.16 Å.", "The defect's own relaxation in HSE06 gained 0.05 eV at +4, 0.02 eV at +3 and 0.01 eV at +2.", "Where Re has a partly filled d or f shell, its levels are less sure, since its starting structures and spins come from semilocal functionals, and a hybrid too can misplace such a shell. No run was made at a charge of +1 and 0, so a deeper state there isn't ruled out. No run was made at a negative charge, since the search stops where PBEsol shows no level of the defect's own for more electrons, so such a state isn't ruled out.", "A shallow level's depth isn't the hybrid's own, since the model takes the mass and permittivity that the study in r²SCAN used."], "on DD-RSH-CAM": ["Our DFT code then relaxed the perfect cell and four of the defect's structures in DD-RSH-CAM, on the same lattice. The perfect cell's atoms hardly moved. The valence-band top and the gap of 0.68 eV are DD-RSH-CAM's by our DFT code for the crystal's own cell, whose atoms were relaxed likewise, but on a k-mesh and with its symmetry kept. That hardly changed the gap. DD-RSH-CAM's share of exact exchange falls from 100% at short range to 14% at long range, which is the inverse of the crystal's electronic permittivity, and is half way between at 0.4 Å.", "At each structure's end our DFT code searched for a lower electronic state, with the net spin free. The atoms were held in that search, so it can miss a state that is lower only once they have moved. For the states that count it found none more than 0.03 eV lower.", "With r²SCAN, VASP also relaxed the states that are stable or nearly so in a larger supercell, of 140 atoms whose images lie 13.6 Å apart, and corrected them likewise. That changed their energies by −0.19 eV at +4 and −0.06 eV at +3. In that cell they and the perfect crystal were last relaxed with four k-points in place of one, which by itself changed their energies by up to 0.04 eV, except that a state with a trapped or a widely spread carrier kept one, and takes that change from a state without it. DD-RSH-CAM wasn't run in that cell, and its energies at those charges are given the same changes. Any other charge takes the change of the nearest one that was repeated without a trapped carrier. Where its own electron is spread and not trapped, that state takes the change of the one without it.", "As the Fermi level rises through the gap, the defect's charge goes from +4 to +3, then +2, then +1, then 0. (+4/+3) is shallow: no deeper state of its electron was found, and a hydrogen-like model with a calculated band mass of 0.062 free-electron masses binds it by roughly 0.086 eV. (+3/+2) is shallow: no deeper state of its electron was found, and a hydrogen-like model with a calculated band mass of 0.062 free-electron masses binds it by roughly 0.048 eV. (+2/+1) is shallow: no supercell had that charge, and a hydrogen-like model with a calculated band mass of 0.062 free-electron masses binds it by roughly 0.021 eV. (+1/0) is shallow: no supercell had that charge, and a hydrogen-like model with a calculated band mass of 0.062 free-electron masses binds it by under 0.01 eV. No negative state was found to be stable in the gap.", "Counting from the valence-band top, the study from r²SCAN's energies, in HSE06's gap of 0.7 eV, has (+4/+3) shallow, about 0.086 eV from the conduction-band bottom by a hydrogen-like model; (+3/+2) shallow, about 0.048 eV from the conduction-band bottom by a hydrogen-like model; (+2/+1) shallow, about 0.021 eV from the conduction-band bottom by a hydrogen-like model; (+1/0) shallow, under 0.01 eV from the conduction-band bottom by a hydrogen-like model.", "At a charge of +4, it has 4 N at 1.81 to 1.84 Å, where In had 4 N at 2.16 Å.", "The defect's own relaxation in DD-RSH-CAM gained 0.07 eV at +4, 0.02 eV at +3 and 0.01 eV at +2.", "Where Re has a partly filled d or f shell, its levels are less sure, since its starting structures and spins come from semilocal functionals, and a hybrid too can misplace such a shell. No run was made at a charge of +1 and 0, so a deeper state there isn't ruled out. No run was made at a negative charge, since the search stops where PBEsol shows no level of the defect's own for more electrons, so such a state isn't ruled out.", "A shallow level's depth isn't the hybrid's own, since the model takes the mass and permittivity that the study in r²SCAN used."]}, "run_times": ["HSE06 single point, with a search for lower states, in our DFT code (72 atoms): 283 s on 8 vCPUs (AMD EPYC).", "HSE06 relaxation, with a search for lower states, in our DFT code, 5 runs (72 atoms): 118 to 1,823 s each on 8 vCPUs (AMD EPYC, Intel Xeon).", "HSE06 band edges of the host in our DFT code (4 atoms): 7 s on 16 vCPUs (AMD EPYC).", "HSE06 relaxation of the host's own cell in our DFT code (4 atoms): 11 s on 8 vCPUs (AMD EPYC).", "DD-RSH-CAM single point, with a search for lower states, in our DFT code (72 atoms): 389 s on 8 vCPUs (AMD EPYC).", "DD-RSH-CAM relaxation, with a search for lower states, in our DFT code, 5 runs (72 atoms): 257 to 4,291 s each on 8 vCPUs (AMD EPYC, Intel Xeon).", "DD-RSH-CAM band edges of the host in our DFT code, 2 runs (4 atoms): 10 to 19 s each on 16 vCPUs (AMD EPYC, Intel Xeon).", "DD-RSH-CAM relaxation of the host's own cell in our DFT code (4 atoms): 12 s on 8 vCPUs (AMD EPYC).", "HSE06 single point of a reference in our DFT code, 2 runs (1 to 2 atoms): 24 to 39 s each on 8 vCPUs (AMD EPYC).", "r²SCAN single point, with a search for lower states, in our DFT code, 2 runs (72 atoms): 39 to 87 s each on 8 vCPUs (AMD EPYC, Intel Xeon).", "r²SCAN single point of a reference in our DFT code, 2 runs (1 to 2 atoms): 5 to 7 s each on 8 vCPUs (AMD EPYC)."]}